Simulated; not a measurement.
{"formula": "Rh2CuIn", "space_group": "P4/mmm", "property": "Bader charges", "method": {"name": "r²SCAN, with Bader's analysis of the density", "program": "our DFT code", "known_error": "In our tests on over 100 crystals, our DFT code's and VASP's mean charges of an element differed by 0.01 e in the median, and by about 0.3 e at most, in perchlorates, where our DFT code's match a calculation with all the electrons."}, "notes": ["A Bader charge is not an oxidation state: in a salt it's usually smaller, and in an alloy it also counts how the atoms share the space.", "Our own script averages the atoms' charges, and gives any maximum of the density on a bond between two like atoms of a non-metal or metalloid to those atoms.", "Electrons between the atoms, as in an electride, count as an atom's unless the density has a maximum there."], "structure": {"cell": {"a": 3.12, "c": 5.99}, "sites": [["Rh", "2g", 0, 0, 0.2296], ["Cu", "1c", 0.5, 0.5, 0], ["In", "1d", 0.5, 0.5, 0.5]], "relaxed_in": "r²SCAN", "starting_structure": "a calculated one from the Alexandria database"}, "values": {"mean_charges_e": {"Rh": -0.45, "Cu": 0.19, "In": 0.71}, "mean_basin_volumes_Å3": {"Rh": 16.6, "Cu": 11.0, "In": 14.2}}, "ground_state": {"method": "r²SCAN", "program": "our DFT code", "energy_above_hull_meV_per_atom": 75, "magnetic_order": "none"}, "notes_on_the_results": {"notes": ["The remaining notes are on the crystal's structure and ground state.", "Another structure of this formula, one built by analogy with a form of Rh₂CuGa, in space group Fm-3m, lies 21 meV per atom below the crystal."]}, "run_times": {"this_property": ["Our DFT code, r²SCAN single point with Bader charges (4 atoms, 3,584 k-points): 28 s on 4 vCPUs (Intel Xeon)."]}}